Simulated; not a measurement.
{"formula": "NiNb2O6", "space_group": "Pbcn", "property": "relaxed structure and ground state", "method": {"name": "BEEF-vdW", "program": "VASP 6.6.1", "in_general": "The crystal is relaxed with density functional theory in VASP, a plane-wave PAW code, using BEEF-vdW, a nonlocal van der Waals functional that was trained on molecules, solids and surfaces, with spin. DFT starts from a learned potential's guess (PET-MAD or PET-OMat) where that lies near the starting structure, and from the starting structure too where the guess goes far. A few collinear magnetic orders are tried wherever a moment survives, and the relaxation keeps the starting symmetry unless such an order lowers it. All this is at 0 K, for perfectly ordered crystals, without zero-point energy, spin–orbit coupling or a Hubbard U. VASP gives the energies, forces and stresses, and our own optimiser moves the atoms and the cell, with the stress corrected for the finite cutoff."}, "caution": "Some of these results are doubtful; see the notes after them.", "structure": {"cell": {"a": 14.182, "b": 5.782, "c": 5.071}, "sites": [["Ni", "4c", 0, 0.153, 0.25], ["Nb", "8d", 0.159, 0.3175, 0.7457], ["O", "8d", 0.0786, 0.1172, 0.9105], ["O", "8d", 0.0948, 0.3921, 0.4243], ["O", "8d", 0.2447, 0.3749, 0.0778]], "relaxed_in": "BEEF-vdW", "starting_structure": "a measured one from the Crystallography Open Database", "before_relaxation": {"space_group": "Pbcn", "cell": {"a": 14.032, "b": 5.687, "c": 5.033}, "sites": [["Ni", "4c", 0, 0.1554, 0.25], ["Nb", "8d", 0.1591, 0.319, 0.745], ["O", "8d", 0.079, 0.117, 0.912], ["O", "8d", 0.094, 0.391, 0.425], ["O", "8d", 0.243, 0.378, 0.078]]}}, "values": {"volume_Å3_per_atom": 11.55, "density_g_per_cm3": 5.44, "formation_energy_eV_per_atom": -2.24, "band_gap_eV": 1.55, "least_direct_gap_eV": 1.58, "magnetic_order": "antiferromagnetic", "net_spin_moment_μB_per_formula_unit": 0.0, "largest_atomic_spin_moment_μB": 1.57}, "measured": ["Measured at an unlisted temperature: a = 14.032 Å, b = 5.687 Å and c = 5.033 Å (Wichmann and Müller-Buschbaum, Zeitschrift für anorganische und allgemeine Chemie, 1983; COD 2002316). The relaxed volume is 3.5% larger. In the measured cell, the relaxed fractional coordinates put every atom within 0.03 Å of its measured place."], "notes_on_the_results": {"notes": ["Relaxed NiNb₂O₆: space group Pbcn, 36 atoms in the primitive cell, 11.55 Å³ per atom, 5.44 g/cm³", "Neighbours: Ni has 6 O (2 at 2.06, 2 at 2.08 and 2 at 2.12 Å) [NiO₆ octahedron, angles 83 to 99°]. Nb has 6 O at 1.83 to 2.32 Å [NbO₆ octahedron, uneven bonds, angles 76 to 106°]. O1 has 1 Nb at 1.83 Å and 2 Ni at 2.06 and 2.08 Å. O2 has 2 Nb at 1.92 and 2.11 Å and 1 Ni at 2.12 Å. O3 has 3 Nb (1 at 1.96, 1 at 2.10 and 1 at 2.32 Å). The shortest Ni–Ni distance is 3.09 Å, Nb–Nb 3.30 Å and Ni–Nb 3.51 Å.", "Formation energy: −2.240 eV per atom, from ferromagnetic fcc Ni (space group Fm-3m), bcc Nb (space group Im-3m) and O₂ molecules.", "Magnetism: undecided, since the lowest states are too close to rank with confidence. One has a net moment of 2.0 μB per formula unit, and the results here are for another, which is antiferromagnetic, with no net moment. Spins are parallel out to 5.78 Å, and opposed in all of the Ni–Ni pairs at 7.61 Å and in all at 7.66 Å. The spins form alternating (100) layers, 7.1 Å apart. The moments within atomic spheres, whose radii are about 0.4 of each atom's shortest bond and so grow with it, are Ni ±1.57, O1 ±0.09, O2 ±0.04 μB.", "No state is clearly lower than this one, of those found from 12 collinear starts. On the structure relaxed from parallel spins, rougher runs with fewer k-points give the states these energies in meV per Ni, by the share of Ni–Ni pairs that are opposed: none at 3.09 Å, all at 4.75 Å, all at 5.78 Å and half at 7.61 Å, −2.0; none at 3.09 Å, none at 4.75 Å, none at 5.78 Å and half at 7.61 Å, −0.5; parallel, 0; this order (none at 3.09 Å, none at 4.75 Å, none at 5.78 Å and all at 7.61 Å), +0.1; all at 3.09 Å, all at 4.75 Å, none at 5.78 Å and half at 7.61 Å, +2.9. With the full k-points, and relaxed only where that promised a gain, this state lies 0.1 meV per Ni below parallel spins. Relaxing this order promised next to no gain, so its structure is the one to which the parallel start relaxed. The gap depends on the order: in BEEF-vdW and on the same k-points, the other state, with a net moment of 2.0 μB per formula unit, has a gap that is 0.10 eV narrower. The list leaves out further states, from +1.4 up.", "Band gap (BEEF-vdW): 1.55 eV, indirect, from a point near k = (0.08, 0.5, 0.42) to a point near k = (0.5, 0, 0.11). The least direct gap is 1.58 eV, at the zone-boundary point k = (0.5, 0, 0). Here k is in the reciprocal axes of the conventional cell."]}, "run_times": {"this_calculation": ["The learned potential PET-OMat, first guess at the structure, which DFT may not use (36 atoms): 10 s on 4 vCPUs (AMD EPYC).", "VASP, BEEF-vdW single point, 22 runs: from 1.9 min (36 atoms, 12 k-points, light settings) to 2.6 h (72 atoms, 32 k-points, spin-polarised) on 32 vCPUs, summing to 9.6 h.", "The learned potential PET-OMat, finite-difference Hessian to precondition DFT's relaxation (36 atoms): 11 s on 4 vCPUs (AMD EPYC).", "VASP, BEEF-vdW relaxation (36 atoms, 12 k-points, spin-polarised, 4 steps): 13 min on 32 vCPUs (AMD EPYC).", "VASP, BEEF-vdW single point with band energies (36 atoms, 72 k-points, bands at 94 k-points, spin-polarised): 52 min on 32 vCPUs (Intel Xeon).", "Together these used 341 vCPU-hours."]}}